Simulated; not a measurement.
{"formula": "Sr2Zn3Sn", "space_group": "Fmmm", "property": "orbital make-up of the electronic states", "method": {"name": "r²SCAN, with Löwdin's projections of the states", "program": "our DFT code", "known_error": "In our tests on 61 crystals, our DFT code and VASP agreed within 0.05 eV on a centre and 1 point on a share nine times in ten, but another choice of orbitals often changes a share by 10 to 60% of itself, and typically moves a centre by 0.1 eV, or by 0.3 for an early metal's d and 0.7 for a metal's p."}, "notes": ["Our DFT code projects the states on free atoms' orbitals, made orthogonal by Löwdin's method, and our own script averages over energy, so counts and shares are approximate.", "A shell's centre is the mean energy of the middle 80% of its filled states, over all its element's atoms, and its marks are the means around their 10% and 90% points. Its count includes its share of the bonds, so a formally empty shell has one too.", "In our tests against measurement (in arXiv:1505.05245 and arXiv:2007.11150), r²SCAN put the d states of Zn and Cd 1.6 to 3.2 eV too high.", "Energies are from the Fermi level, and states are counted down to −17 eV. A shell may have gaps between its marks, so its centre is a mean and needn't be a level. Weight in a distant band can pull a mark far out, and the centre too.", "Densities of states are of both spins, and are converged to about 5%, except beside narrow peaks and in dips. Those at the Fermi level are averaged over about 0.1 eV, so beside a steep edge they take in its tail.", "The empty d shell of Sr is projected on for the shares, and not for the counts.", "The d shell of Sr is wide enough to take in part of the neighbours' states, so its weight at the Fermi level can be too high.", "These states are calculated without spin–orbit coupling, which would split Sn 5p."], "caution": "Some of these results are doubtful; see the notes after them.", "values": {"filled_shells": {"Zn 3d": {"electrons_per_atom": 10.0, "centre_eV": -7.32, "lower_mark_eV": -7.6, "upper_mark_eV": -7.0}, "Sn 5s": {"electrons_per_atom": 1.7, "centre_eV": -7.23, "lower_mark_eV": -8.4, "upper_mark_eV": -3.2}, "Sn 5p": {"electrons_per_atom": 4.2, "centre_eV": -1.87, "lower_mark_eV": -4.5, "upper_mark_eV": -0.5}}, "states_at_the_fermi_level_per_eV_per_atom": 0.52, "mean_states_per_eV_per_atom_in_ranges_from_the_fermi_level": {"−1.5 to 0 eV": 0.52, "−0.3 to 0 eV": 0.57, "0 to 0.3 eV": 0.46, "0 to 1.5 eV": 0.47}, "shares_at_the_fermi_level_percent": {"Sr 4d": 43, "Sn 5p": 15, "Sn 5s": 1, "Zn 3d": 1, "the rest": 41}, "states_at_the_fermi_level_per_eV_per_atom_of_its_element": {"Sr 4d": 0.67, "Zn 3d": 0.006, "Sn 5s": 0.019, "Sn 5p": 0.48}}, "structure": {"cell": {"a": 8.566, "b": 9.287, "c": 15.93}, "sites": [["Sr", "8f", 0.25, 0.25, 0.25], ["Sr", "8g", 0.239, 0, 0], ["Zn", "8i", 0, 0, 0.163], ["Zn", "16m", 0, 0.2459, 0.0801], ["Sn", "8i", 0, 0, 0.3357]], "relaxed_in": "r²SCAN", "starting_structure": "a calculated one from the Alexandria database"}, "ground_state": {"method": "r²SCAN", "program": "our DFT code", "energy_above_hull_meV_per_atom": 63, "magnetic_order": "none"}, "notes_on_the_results": {"notes": ["Within 1.5 eV of the Fermi level the density of states, per eV and atom and averaged over about 0.1 eV, is highest (0.72) at −1.15 eV. It stays above half of that from −1.98 to −0.93 eV, which reaches beyond those 1.5 eV. Within 1.5 eV of the Fermi level it is lowest (0.28) at −0.75 eV.", "The rest of the states lies in shells that aren't named, such as most elements' outer s, or in no orbital, as between the atoms. At the Fermi level it is so large that the named shells are a poor description. Most metals' empty p shells aren't projected on, so their neighbours' counts and shares take in part of that weight."]}, "run_times": {"this_property": ["Our DFT code, r²SCAN single point with density of states, 2 runs (12 atoms, 6×6×6 k-mesh, 11×11×11 k-mesh for the density of states): 43 to 44 s each on 16 vCPUs (AMD EPYC).", "Of these, the runs added for the analysis of the shells (methods run: r²SCAN) used 12 vCPU-minutes.", "Of these, the runs added for the analysis of the Fermi level (methods run: r²SCAN) used 11 vCPU-minutes.", "A calculation may also rest on runs that weren't added for it."]}}